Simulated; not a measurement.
{"formula": "ScTi2W", "space_group": "P4/mmm", "property": "optical response and colour of a metal", "method": {"name": "r²SCAN", "program": "dft", "known_error": "In our tests on 21 metals, its reflectance near 633 nm missed the measured one by 4 percentage points in the median, but by 19 to 28 in copper, TiN and AuAl₂, and in an earlier test by 38 in VN."}, "notes": ["The spectrum is that of independent particles, without local fields or spin–orbit coupling. The free electrons' damping isn't calculated, but taken as 0.1 eV. The transitions between bands are smeared by 0.1 eV, and their lifetimes, which would smooth peaks and dips, are left out.", "A reflectance is a flat surface's at normal incidence, and the colour is that of its mirror reflection in daylight. They and ε are means over polarisations. The film is free-standing and has that mean ε, and the sunlight is AM1.5G. The sphere is far smaller than the wavelength, and a value for a range is a mean over photon energy.", "These are the figures of the magnetic order that is given, and can change much with that order. The plasma energy and colour can be far off if the moments are false.", "The lowest plasmon is taken as the first energy at which ε₁ rises through zero with an ε₂ under 2, or under 5 if that zero is sharp. The strongest peak of energy loss can lie far higher. Over 8 eV ε₁ often grazes zero, so the plasmon can be many eV wide, and another zero could have counted. Its energy hasn't been tested against measurement.", "The remaining notes are on the crystal's structure and ground state.", "r²SCAN can give a metal moments that are too large, or that the real one lacks, and can choose the wrong order."], "caution": "The crystal's structure or ground state is in some doubt; see the notes after the results.", "values": {"unscreened_plasma_energy_of_free_electrons_eV": 3.85, "least_unscreened_plasma_energy_over_polarisations_eV": 3.29, "polarisation_of_plasmon_and_onset": "across c", "lowest_plasmon_eV": 13.48, "interband_onset_eV": null, "reflectance_percent": {"450 nm": 51, "550 nm": 51, "633 nm": 50, "650 nm": 50}, "permittivity_at_633_nm": {"ε1": 5.6, "ε2": 20}, "interband_ε2": {"0.5 eV": 50, "0.75 eV": 43, "1 eV": 30, "1.25 eV": 24, "1.5 eV": 21, "2 eV": 20, "3 eV": 15, "5 eV": 10}, "colour_CIELAB": {"L*": 77, "a*": 0, "b*": 1, "C*": 1}, "sunlight_absorbed_by_an_opaque_piece_percent": 45, "daylight_through_a_10_nm_film_percent": 22, "width_of_hyperbolic_range_eV": 0.0, "absorption_of_a_small_sphere_in_water_um2_per_um3": {"400 to 700 nm": 13, "700 to 1350 nm": 5.6}, "mean_interband_ε2_from_800_to_2500_nm": 32}, "structure": {"cell": {"a": 3.272, "c": 6.932}, "sites": [["Sc", "1a", 0, 0, 0], ["Ti", "2h", 0.5, 0.5, 0.2957], ["W", "1b", 0, 0, 0.5]], "relaxed_in": "r²SCAN", "starting_structure": "a calculated one from the Alexandria database"}, "ground_state": {"method": "r²SCAN", "program": "dft", "energy_above_hull_meV_per_atom": 114, "magnetic_order": "ferromagnetic", "kind_of_order_is_decided_in_this_method": false}, "notes_on_the_results": {"notes": ["The free electrons' plasma energy is 3.85 eV (4.1 across c and 3.3 along c). The plasmon is given for light polarised across c, where the crystal conducts best. That polarisation's ε₁ first rises through zero at 1.34 eV, but with an ε₂ of 24 that is too damped to count as a plasmon. The lowest zero that is sharp, or has little loss, is the plasmon at 13.48 eV.", "Up to 8 eV, the mean ε₂ of the transitions between bands has a local peak of 18 at 4.3 eV. For light polarised across c, the ε₂ of the transitions between bands is already over 1 at 0.3 eV, the lowest energy that is looked at, so no onset is given. A clear window, in which it stays under 1 just above the plasmon, is looked for only where the plasmon lies under 5 eV.", "The absorption of a small sphere of it in water has no strong, clear peak between 0.5 and 5 eV, but rises to 46 μm² per μm³ by 5 eV. The sphere's plasmon needs ε₁ near −3.5 and a small ε₂.", "From 1.24 eV to 1.34 eV, ε₁ is negative for one polarisation and positive for another, and that is the widest of several such stretches. But to count as hyperbolic it has to be larger in size than ε₂ in both, and no such range is 0.05 eV wide. Within that stretch it comes nearest at 1.28 eV, where ε is −1.3 + 26i across c and 1.1 + 20i along c.", "The remaining notes are on the crystal's structure and ground state.", "The magnetic order is undecided, since the lowest states are too close to rank with confidence."]}, "run_times": {"this_property": ["r²SCAN single point with independent-particle optics (4 atoms, 2,904 k-points, 726-point k-mesh for the optics, 71 bands, k·p interpolation between the k-points, spin-polarised): 2.2 min on 4 vCPUs (Intel Xeon)."]}}